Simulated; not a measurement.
{"material": "Tl on β-Ga₂O₃(001)", "family": "contacts to zinc oxide and gallium oxide", "design": {"semiconductor": "beta-Ga2O3", "face": "(001)", "contact": "Tl"}, "name": "Tl on β-Ga₂O₃(001)", "semiconductor": "beta-Ga2O3", "semiconductor_face": "(001)", "contact": "Tl", "contact_structure": "hcp", "contact_space_group": "P6_3/mmc", "spin": "none, so any magnetic order is left out", "terminating_element": null, "segregated_element": null, "method": "Periodic cells of alternating semiconductor and contact, each with two interfaces and its own orientation of the contact, which takes the strain. The learned potential PET-MAD chose each cell's endings and arrangement. The DFT code then relaxed all but the semiconductor's middle in r²SCAN (PAW, 480 eV). A barrier joins r²SCAN's Fermi level to the bulk's HSE06 band edges through the electrostatic potential in that middle. It and the interface energy are means of the cell's two interfaces. The interface energy is against the bulk semiconductor and the strained contact, whose strain energy is the learned potential's, at the chemical potentials given, which are in the middle of any range that is left free, and against the pure element for any added atoms. That with no reservoir has each cell at the potentials that favour it least, of those that the two crystals allow. A relaxation has settled once its forces are under 0.12 eV/Å and the next step promises under 0.03 eV, or once they are under 0.35 eV/Å and two steps have gained under 0.03 eV.", "check_against_measurements": {"summary": "This method failed its comparison with measurements on such contacts. Against published electron barriers of 28 contacts on ZnO and β-Ga₂O₃, it was 0.57 eV off (root mean square), and 0.28 eV too low on average. The difference between two contacts was 0.75 eV off, which is worse than the 0.25 eV of predicting none, as it makes barriers vary with the metal far more than measured ones do. Compounds and interface energies are unchecked. That comparison came before the search was made to favour stoichiometric faces, and a rerun of most of its cases was still worse than predicting none. The calculated gaps of ZnO and β-Ga₂O₃ are only 2.50 and 4.19 eV, against a measured 3.35 (as quoted in Allen's thesis, University of Canterbury, 2008) and 4.88 (as quoted by Mock et al., Physical Review B 96, 245205, 2017), so hole barriers are probably too low. So these values are this method's, and aren't known to be a real contact's.", "properties": {}}, "notes": ["every interface is clean and at 0 K; the search lets the outer 3 to 4 Å of each crystal mix, which for a reactive metal can take up most or all of the contact, as that may be only 11 Å thick", "the search is short and can miss the lowest arrangement, and the barriers have no image lowering or band bending", "the k-mesh is shifted to leave out the zone's centre, so states at a band's very edge aren't sampled; a negative barrier means that the Fermi level lies in the band, and its size is rough", "in choosing the cells, any more or less O than a stoichiometric face has was priced at whichever end of the semiconductor's range of chemical potentials favours it least"], "caution": "Some of these results are doubtful; see the notes after them.", "electron_barrier_eV": 0.78, "hole_barrier_eV": 3.4, "hse06_band_gap_eV": 4.19, "interface_energy_J_per_m2": 1.48, "interface_energy_with_no_reservoir_J_per_m2": 1.48, "values_are": "means over the cells", "cells_without_a_result": 0, "barrier_standard_error_eV": 0.27, "barrier_standard_error_is": "from these cells' scatter", "chemical_potentials_against_the_elements_eV": {"Ga": -2.61, "O": -1.74, "Tl": 0.0}, "cells": [{"contact_face": "(0001)", "contact_strains_percent": [-0.7, -0.9], "area_angstrom2": 74.5, "formula": "Ga64O96Tl35", "electron_barrier_eV": 0.51, "hole_barrier_eV": 3.68, "interface_energy_J_per_m2": 1.46, "k_mesh": [4, 2, 1], "largest_force_eV_per_angstrom": 0.078, "relaxation_settled": true, "thickest_mixed_layer_angstrom": 0.0, "contact_atoms": 35, "contact_atoms_over_3.6_angstrom_from_the_semiconductors": 21, "structure_from_the_learned_potential": {"lattice_angstrom": [[6.077, 0.0, 0.0], [3.038, 12.256, 0.0], [1.54, 1.242, 37.625]], "species": ["Tl", "Tl", "Tl", "Tl", "Tl", "Tl", "Tl", "Tl", "Tl", "Tl", "Tl", "Tl", "Tl", "Tl", "O", "O", "O", "O", "Ga", "Ga", "Ga", "O", "O", "O", "O", "Ga", "Ga", "Ga", "Ga", "Ga", "O", "O", "O", "O", "O", "O", "O", "O", "Ga", "Ga", "Ga", "Ga", "O", "O", "O", "O", "Ga", "Ga", "Ga", "Ga", "O", "O", "O", "O", "O", "O", "O", "O", "Ga", "Ga", "Ga", "Ga", "O", "O", "O", "O", "Ga", "Ga", "Ga", "Ga", "O", "O", "O", "O", "O", "O", "O", "O", "Ga", "Ga", "Ga", "Ga", "O", "O", "O", "O", "Ga", "Ga", "Ga", "Ga", "O", "O", "O", "O", "O", "O", "O", "O", "Ga", "Ga", "Ga", "Ga", "O", "O", "O", "O", "Ga", "Ga", "Ga", "Ga", "O", "O", "O", "O", "O", "O", "O", "O", "Ga", "Ga", "Ga", "Ga", "O", "O", "O", "O", "Ga", "Ga", "Ga", "Ga", "O", "O", "O", "O", "O", "O", "O", "O", "Ga", "Ga", "Ga", "Ga", "O", "O", "O", "O", "Ga", "Ga", "Ga", "Ga", "O", "O", "O", "O", "O", "O", "O", "O", "Ga", "Ga", "Ga", "Ga", "O", "O", "Ga", "Ga", "Ga", "Ga", "O", "O", "O", "O", "O", "O", "Tl", "Tl", "Tl", "Tl", "Tl", "Tl", "Tl", "Tl", "Tl", "Tl", "Tl", "Tl", "Tl", "Tl", "Tl", "Tl", "Tl", "Tl", "Tl", "Tl", "Tl"], "cartesian_positions_angstrom": [[3.589, 7.975, -15.852], [6.649, 9.67, -15.587], [3.282, 4.419, -16.062], [0.235, 2.765, -15.945], [3.594, 11.594, -15.669], [3.424, 0.986, -15.644], [6.398, 6.078, -15.524], [2.983, 9.765, -13.13], [2.966, 6.332, -13.046], [2.95, 2.997, -12.953], [5.992, 7.992, -12.509], [6.029, 1.05, -12.549], [5.99, 4.541, -12.553], [6.039, 11.494, -12.465], [6.053, 6.282, -10.782], [3.019, 6.08, -10.745], [4.552, 0.062, -10.706], [1.538, 0.066, -10.703], [3.019, 9.604, -10.326], [4.589, 3.366, -10.241], [1.504, 3.366, -10.255], [7.601, 8.484, -10.132], [4.517, 8.485, -10.134], [6.085, 2.291, -9.876], [3.048, 2.388, -9.871], [7.61, 6.507, -9.672], [4.502, 6.506, -9.666], [3.045, 0.454, -9.558], [6.082, 0.381, -9.518], [6.059, 8.974, -9.255], [1.448, 4.685, -8.842], [4.616, 4.686, -8.836], [3.036, 10.764, -8.838], [6.075, 10.732, -8.753], [6.074, 7.103, -8.339], [3.037, 6.736, -8.178], [1.543, 0.59, -8.114], [4.534, 0.589, -8.114], [6.073, 4.716, -7.443], [3.034, 4.867, -7.445], [4.564, 10.998, -7.402], [7.59, 10.994, -7.404], [7.57, 9.04, -7.173], [4.59, 9.041, -7.18], [6.073, 2.868, -7.108], [3.035, 2.958, -7.107], [3.041, 8.058, -6.858], [1.539, 1.919, -6.803], [4.531, 1.918, -6.803], [6.08, 8.021, -6.703], [6.078, 11.341, -6.246], [4.587, 5.235, -6.296], [3.039, 11.31, -6.272], [1.484, 5.236, -6.296], [3.039, 7.635, -5.071], [1.522, 1.475, -5.032], [6.076, 7.553, -4.992], [4.553, 1.475, -5.032], [6.076, 10.878, -4.484], [4.557, 4.751, -4.484], [3.038, 10.878, -4.484], [1.519, 4.751, -4.484], [3.038, 3.757, -4.196], [4.557, 9.885, -4.196], [6.076, 3.757, -4.196], [7.596, 9.885, -4.196], [3.038, 1.848, -3.866], [4.557, 7.976, -3.866], [6.076, 1.848, -3.866], [7.596, 7.976, -3.866], [6.076, 12.213, -3.178], [4.557, 6.085, -3.178], [3.038, 12.213, -3.178], [1.519, 6.085, -3.178], [3.038, 8.141, -2.462], [1.519, 2.013, -2.462], [6.076, 8.141, -2.462], [4.557, 2.013, -2.462], [3.038, 6.251, -1.775], [1.519, 0.123, -1.775], [6.076, 6.251, -1.775], [4.557, 0.123, -1.775], [3.038, 4.341, -1.445], [4.557, 10.469, -1.445], [6.076, 4.341, -1.445], [7.596, 10.469, -1.445], [3.038, 9.476, -1.156], [1.519, 3.348, -1.156], [6.076, 9.476, -1.156], [4.557, 3.348, -1.156], [3.038, 0.476, -0.616], [4.557, 6.604, -0.616], [6.076, 0.476, -0.616], [7.596, 6.604, -0.616], [3.038, 9.008, 0.616], [1.519, 2.88, 0.616], [6.076, 9.008, 0.616], [4.557, 2.88, 0.616], [3.038, 0.008, 1.156], [4.557, 6.136, 1.156], [6.076, 0.008, 1.156], [7.596, 6.136, 1.156], [3.038, 5.143, 1.445], [4.557, 11.271, 1.445], [6.076, 5.143, 1.445], [7.596, 11.271, 1.445], [3.038, 3.233, 1.775], [4.557, 9.361, 1.775], [6.076, 3.233, 1.775], [7.596, 9.361, 1.775], [3.038, 1.343, 2.462], [4.557, 7.471, 2.462], [6.076, 1.343, 2.462], [7.596, 7.471, 2.462], [3.038, 9.527, 3.178], [1.519, 3.399, 3.178], [6.076, 9.527, 3.178], [4.557, 3.399, 3.178], [3.038, 7.636, 3.866], [1.519, 1.509, 3.866], [6.076, 7.636, 3.866], [4.557, 1.509, 3.866], [3.038, 5.727, 4.196], [4.557, 11.855, 4.196], [6.076, 5.727, 4.196], [7.596, 11.855, 4.196], [3.038, 10.861, 4.484], [1.519, 4.734, 4.484], [6.076, 10.861, 4.484], [4.557, 4.734, 4.484], [3.04, 1.847, 5.049], [4.559, 8.009, 5.036], [6.079, 1.848, 5.05], [7.599, 8.009, 5.036], [3.022, 10.456, 6.282], [1.531, 4.302, 6.278], [6.059, 10.457, 6.284], [4.565, 4.304, 6.279], [7.614, 7.51, 6.785], [4.577, 7.511, 6.786], [3.047, 1.384, 6.807], [6.084, 1.388, 6.809], [6.094, 6.543, 7.133], [3.056, 6.549, 7.156], [4.567, 0.452, 7.267], [1.528, 0.455, 7.272], [3.048, 4.655, 7.415], [6.089, 4.652, 7.414], [4.543, 10.773, 7.43], [7.582, 10.773, 7.431], [6.074, 2.76, 8.072], [3.039, 2.754, 8.072], [7.605, 8.842, 8.09], [4.562, 8.841, 8.095], [3.149, 10.915, 8.859], [6.192, 10.911, 8.863], [1.507, 4.811, 8.891], [4.538, 4.83, 8.889], [2.948, 8.955, 9.452], [5.989, 8.956, 9.467], [4.595, 3.002, 9.478], [1.575, 2.972, 9.482], [6.006, 7.124, 9.929], [2.947, 7.133, 10.009], [7.502, 6.048, 10.355], [4.482, 6.096, 10.326], [3.955, 11.326, 10.544], [7.0, 11.318, 10.555], [6.127, 2.784, 10.572], [3.096, 2.772, 10.592], [4.409, 9.472, 10.664], [7.455, 9.466, 10.672], [8.506, 12.072, 11.289], [5.467, 12.028, 11.301], [2.593, 4.126, 12.569], [5.548, 1.96, 12.67], [2.126, 7.896, 12.77], [5.542, 5.652, 12.898], [5.178, 9.21, 13.186], [2.506, 0.608, 13.595], [8.438, 11.019, 13.959], [3.914, 3.932, 15.81], [6.913, 5.708, 15.817], [3.912, 7.431, 16.049], [0.974, 2.233, 16.172], [4.293, 10.926, 16.576], [7.077, 9.111, 16.377], [4.215, 0.505, 16.569], [3.017, 9.111, 19.144], [5.975, 7.371, 18.934], [2.843, 5.7, 18.772], [6.226, 0.466, 19.263], [6.264, 11.007, 19.234], [5.901, 3.93, 18.804], [3.007, 2.308, 19.047]]}, "structure_relaxed_in_r2scan": {"lattice_angstrom": [[6.077, 0.0, 0.0], [3.038, 12.256, 0.0], [0.83, 1.738, 37.66]], "species": ["Tl", "Tl", "Tl", "Tl", "Tl", "Tl", "Tl", "Tl", "Tl", "Tl", "Tl", "Tl", "Tl", "Tl", "O", "O", "O", "O", "Ga", "Ga", "Ga", "O", "O", "O", "O", "Ga", "Ga", "Ga", "Ga", "Ga", "O", "O", "O", "O", "O", "O", "O", "O", "Ga", "Ga", "Ga", "Ga", "O", "O", "O", "O", "Ga", "Ga", "Ga", "Ga", "O", "O", "O", "O", "O", "O", "O", "O", "Ga", "Ga", "Ga", "Ga", "O", "O", "O", "O", "Ga", "Ga", "Ga", "Ga", "O", "O", "O", "O", "O", "O", "O", "O", "Ga", "Ga", "Ga", "Ga", "O", "O", "O", "O", "Ga", "Ga", "Ga", "Ga", "O", "O", "O", "O", "O", "O", "O", "O", "Ga", "Ga", "Ga", "Ga", "O", "O", "O", "O", "Ga", "Ga", "Ga", "Ga", "O", "O", "O", "O", "O", "O", "O", "O", "Ga", "Ga", "Ga", "Ga", "O", "O", "O", "O", "Ga", "Ga", "Ga", "Ga", "O", "O", "O", "O", "O", "O", "O", "O", "Ga", "Ga", "Ga", "Ga", "O", "O", "O", "O", "Ga", "Ga", "Ga", "Ga", "O", "O", "O", "O", "O", "O", "O", "O", "Ga", "Ga", "Ga", "Ga", "O", "O", "Ga", "Ga", "Ga", "Ga", "O", "O", "O", "O", "O", "O", "Tl", "Tl", "Tl", "Tl", "Tl", "Tl", "Tl", "Tl", "Tl", "Tl", "Tl", "Tl", "Tl", "Tl", "Tl", "Tl", "Tl", "Tl", "Tl", "Tl", "Tl"], "cartesian_positions_angstrom": [[3.756, 7.87, -15.912], [6.957, 9.627, -15.616], [3.228, 4.404, -16.396], [0.212, 2.757, -16.416], [3.976, 11.528, -15.492], [3.685, 0.951, -15.781], [6.422, 5.993, -15.576], [2.989, 9.592, -13.09], [3.002, 6.164, -13.098], [3.006, 2.938, -13.114], [5.989, 7.93, -12.618], [6.169, 1.047, -12.604], [5.998, 4.597, -12.452], [6.157, 11.552, -12.505], [6.054, 6.305, -10.734], [3.023, 6.08, -10.73], [4.521, 0.087, -10.682], [1.512, 0.059, -10.688], [3.021, 9.626, -10.327], [4.56, 3.371, -10.268], [1.445, 3.398, -10.286], [7.624, 8.481, -10.069], [4.502, 8.487, -10.084], [6.051, 2.297, -9.84], [2.998, 2.412, -9.926], [7.624, 6.52, -9.662], [4.493, 6.519, -9.653], [3.012, 0.484, -9.564], [6.057, 0.394, -9.532], [6.061, 8.979, -9.28], [1.445, 4.697, -8.813], [4.597, 4.687, -8.814], [3.022, 10.779, -8.812], [6.063, 10.723, -8.728], [6.061, 7.099, -8.298], [3.03, 6.746, -8.151], [1.538, 0.603, -8.102], [4.514, 0.604, -8.099], [6.067, 4.743, -7.452], [3.029, 4.876, -7.455], [4.552, 11.01, -7.408], [7.582, 11.01, -7.41], [7.567, 9.061, -7.117], [4.569, 9.061, -7.121], [6.07, 2.894, -7.068], [3.032, 2.965, -7.094], [3.03, 8.069, -6.849], [1.533, 1.934, -6.807], [4.532, 1.933, -6.805], [6.068, 8.043, -6.697], [6.069, 11.352, -6.233], [4.581, 5.238, -6.278], [3.031, 11.335, -6.256], [1.484, 5.237, -6.278], [3.037, 7.642, -5.049], [1.522, 1.495, -5.022], [6.075, 7.573, -4.977], [4.552, 1.494, -5.021], [6.076, 10.878, -4.484], [4.557, 4.751, -4.484], [3.038, 10.878, -4.484], [1.519, 4.751, -4.484], [3.038, 3.757, -4.196], [4.557, 9.885, -4.196], [6.076, 3.757, -4.196], [7.596, 9.885, -4.196], [3.038, 1.848, -3.866], [4.557, 7.976, -3.866], [6.076, 1.848, -3.866], [7.596, 7.976, -3.866], [6.076, 12.213, -3.178], [4.557, 6.085, -3.178], [3.038, 12.213, -3.178], [1.519, 6.085, -3.178], [3.038, 8.141, -2.462], [1.519, 2.013, -2.462], [6.076, 8.141, -2.462], [4.557, 2.013, -2.462], [3.038, 6.251, -1.775], [1.519, 0.123, -1.775], [6.076, 6.251, -1.775], [4.557, 0.123, -1.775], [3.038, 4.341, -1.445], [4.557, 10.469, -1.445], [6.076, 4.341, -1.445], [7.596, 10.469, -1.445], [3.038, 9.476, -1.156], [1.519, 3.348, -1.156], [6.076, 9.476, -1.156], [4.557, 3.348, -1.156], [3.038, 0.476, -0.616], [4.557, 6.604, -0.616], [6.076, 0.476, -0.616], [7.596, 6.604, -0.616], [3.038, 9.008, 0.616], [1.519, 2.88, 0.616], [6.076, 9.008, 0.616], [4.557, 2.88, 0.616], [3.038, 0.008, 1.156], [4.557, 6.136, 1.156], [6.076, 0.008, 1.156], [7.596, 6.136, 1.156], [3.038, 5.143, 1.445], [4.557, 11.271, 1.445], [6.076, 5.143, 1.445], [7.596, 11.271, 1.445], [3.038, 3.233, 1.775], [4.557, 9.361, 1.775], [6.076, 3.233, 1.775], [7.596, 9.361, 1.775], [3.038, 1.343, 2.462], [4.557, 7.471, 2.462], [6.076, 1.343, 2.462], [7.596, 7.471, 2.462], [3.038, 9.527, 3.178], [1.519, 3.399, 3.178], [6.076, 9.527, 3.178], [4.557, 3.399, 3.178], [3.038, 7.636, 3.866], [1.519, 1.509, 3.866], [6.076, 7.636, 3.866], [4.557, 1.509, 3.866], [3.038, 5.727, 4.196], [4.557, 11.855, 4.196], [6.076, 5.727, 4.196], [7.596, 11.855, 4.196], [3.038, 10.861, 4.484], [1.519, 4.734, 4.484], [6.076, 10.861, 4.484], [4.557, 4.734, 4.484], [3.041, 1.833, 5.032], [4.559, 7.994, 5.021], [6.079, 1.835, 5.034], [7.599, 7.994, 5.021], [3.031, 10.448, 6.271], [1.526, 4.293, 6.258], [6.069, 10.444, 6.27], [4.567, 4.294, 6.259], [7.616, 7.509, 6.788], [4.577, 7.512, 6.788], [3.05, 1.375, 6.806], [6.087, 1.376, 6.807], [6.095, 6.536, 7.09], [3.058, 6.538, 7.107], [4.571, 0.434, 7.224], [1.531, 0.437, 7.227], [3.046, 4.643, 7.414], [6.087, 4.647, 7.413], [4.555, 10.759, 7.445], [7.594, 10.759, 7.442], [6.074, 2.746, 8.058], [3.036, 2.748, 8.044], [7.615, 8.839, 8.077], [4.57, 8.838, 8.082], [3.163, 10.906, 8.851], [6.19, 10.918, 8.843], [1.51, 4.814, 8.842], [4.544, 4.82, 8.846], [2.924, 8.952, 9.493], [5.983, 8.956, 9.467], [4.602, 3.001, 9.481], [1.556, 2.982, 9.456], [5.995, 7.128, 9.908], [2.941, 7.114, 9.97], [7.489, 6.044, 10.361], [4.479, 6.09, 10.317], [3.945, 11.313, 10.576], [6.98, 11.322, 10.574], [6.126, 2.806, 10.571], [3.082, 2.765, 10.543], [4.407, 9.46, 10.661], [7.442, 9.476, 10.646], [8.496, 12.086, 11.254], [5.456, 12.016, 11.323], [2.605, 3.846, 12.607], [5.824, 1.802, 12.748], [2.246, 7.52, 12.971], [5.628, 5.294, 12.746], [5.4, 8.988, 13.091], [2.742, 0.27, 13.855], [8.932, 10.785, 14.248], [3.797, 3.635, 15.707], [6.918, 5.461, 15.619], [4.106, 7.234, 15.756], [1.087, 1.867, 16.478], [4.422, 10.43, 16.935], [7.178, 8.923, 16.168], [4.385, 0.167, 16.731], [2.518, 9.406, 19.301], [5.656, 7.751, 18.881], [2.514, 6.114, 18.348], [6.002, 0.894, 19.522], [5.884, 11.539, 19.46], [5.572, 4.317, 18.352], [2.841, 2.746, 19.116]]}}, {"contact_face": "(0001)", "contact_strains_percent": [3.2, -4.8], "area_angstrom2": 74.5, "formula": "Ga64O96Tl42", "electron_barrier_eV": 1.06, "hole_barrier_eV": 3.13, "interface_energy_J_per_m2": 1.49, "rough_electron_barriers_at_the_semiconductors_upper_and_lower_faces_from_the_field_in_its_middle_eV": [1.46, 0.65], "k_mesh": [4, 2, 1], "largest_force_eV_per_angstrom": 0.09, "relaxation_settled": true, "thickest_mixed_layer_angstrom": 0.0, "contact_atoms": 42, "contact_atoms_over_3.6_angstrom_from_the_semiconductors": 28, "structure_from_the_learned_potential": {"lattice_angstrom": [[-1.519, 6.128, 0.0], [-12.153, 0.0, 0.0], [2.404, -0.811, 39.891]], "species": ["Tl", "Tl", "Tl", "Tl", "Tl", "Tl", "Tl", "Tl", "Tl", "Tl", "Tl", "Tl", "Tl", "Tl", "O", "O", "O", "O", "Ga", "Ga", "Ga", "O", "O", "O", "O", "Ga", "Ga", "Ga", "Ga", "Ga", "O", "O", "O", "O", "O", "O", "O", "O", "Ga", "Ga", "Ga", "Ga", "O", "O", "O", "O", "Ga", "Ga", "Ga", "Ga", "O", "O", "O", "O", "O", "O", "O", "O", "Ga", "Ga", "Ga", "Ga", "O", "O", "O", "O", "Ga", "Ga", "Ga", "Ga", "O", "O", "O", "O", "O", "O", "O", "O", "Ga", "Ga", "Ga", "Ga", "O", "O", "O", "O", "Ga", "Ga", "Ga", "Ga", "O", "O", "O", "O", "O", "O", "O", "O", "Ga", "Ga", "Ga", "Ga", "O", "O", "O", "O", "Ga", "Ga", "Ga", "Ga", "O", "O", "O", "O", "O", "O", "O", "O", "Ga", "Ga", "Ga", "Ga", "O", "O", "O", "O", "Ga", "Ga", "Ga", "Ga", "O", "O", "O", "O", "O", "O", "O", "O", "Ga", "Ga", "Ga", "Ga", "O", "O", "O", "O", "Ga", "Ga", "Ga", "Ga", "O", "O", "O", "O", "O", "O", "O", "O", "Ga", "Ga", "Ga", "Ga", "O", "O", "O", "O", "Ga", "Ga", "Ga", "Ga", "O", "O", "O", "O", "Tl", "Tl", "Tl", "Tl", "Tl", "Tl", "Tl", "Tl", "Tl", "Tl", "Tl", "Tl", "Tl", "Tl", "Tl", "Tl", "Tl", "Tl", "Tl", "Tl", "Tl", "Tl", "Tl", "Tl", "Tl", "Tl", "Tl", "Tl"], "cartesian_positions_angstrom": [[-4.778, 5.054, -15.905], [-8.072, 3.92, -15.598], [-11.382, 3.047, -15.68], [-2.464, 2.367, -15.766], [-5.67, 1.505, -15.712], [-1.508, 5.751, -15.625], [-8.832, 0.378, -15.469], [-4.448, 3.418, -13.132], [-6.654, 5.825, -12.959], [-1.962, 0.863, -12.822], [-10.809, 1.38, -12.746], [-1.307, 4.33, -12.741], [-10.048, 4.778, -12.655], [-7.522, 2.018, -12.406], [-7.542, 0.089, -10.764], [-10.587, 0.062, -10.764], [-4.471, -0.032, -10.742], [-1.463, 0.041, -10.708], [-10.492, 3.387, -10.254], [-4.506, 3.405, -10.292], [-1.436, 3.323, -10.157], [-6.014, 2.297, -10.074], [-8.984, 2.31, -9.954], [-12.033, 2.344, -9.963], [-2.993, 2.338, -9.988], [-5.98, 0.306, -9.701], [-9.095, 0.357, -9.629], [-12.096, 0.405, -9.608], [-2.983, 0.397, -9.6], [-7.449, 2.886, -9.126], [-10.551, 4.653, -8.837], [-4.552, 4.629, -8.847], [-1.474, 4.65, -8.844], [-7.593, 4.671, -8.751], [-7.564, 0.715, -8.187], [-10.598, 0.585, -8.147], [-4.549, 0.625, -8.165], [-1.505, 0.598, -8.136], [-3.016, 4.842, -7.46], [-12.147, 4.838, -7.436], [-9.111, 4.866, -7.417], [-6.063, 4.945, -7.4], [-6.192, 2.908, -7.285], [-9.053, 2.898, -7.177], [-12.141, 2.924, -7.142], [-3.036, 2.93, -7.16], [-10.63, 1.922, -6.849], [-4.576, 1.978, -6.875], [-1.517, 1.928, -6.822], [-7.618, 1.815, -6.687], [-1.51, 5.196, -6.276], [-10.609, 5.219, -6.277], [-7.604, 5.257, -6.253], [-4.555, 5.166, -6.277], [-10.615, 1.502, -5.061], [-7.593, 1.415, -4.97], [-4.587, 1.534, -5.09], [-1.523, 1.483, -5.045], [-1.519, 4.751, -4.484], [-10.634, 4.751, -4.484], [-7.596, 4.751, -4.484], [-4.557, 4.751, -4.484], [-12.153, 3.757, -4.196], [-9.115, 3.757, -4.196], [-6.076, 3.757, -4.196], [-3.038, 3.757, -4.196], [-12.153, 1.848, -3.866], [-9.115, 1.848, -3.866], [-6.076, 1.848, -3.866], [-3.038, 1.848, -3.866], [-1.519, 6.085, -3.178], [-10.634, 6.085, -3.178], [-7.596, 6.085, -3.178], [-4.557, 6.085, -3.178], [-10.634, 2.013, -2.462], [-7.596, 2.013, -2.462], [-4.557, 2.013, -2.462], [-1.519, 2.013, -2.462], [-10.634, 0.123, -1.775], [-7.596, 0.123, -1.775], [-4.557, 0.123, -1.775], [-1.519, 0.123, -1.775], [-12.153, 4.341, -1.445], [-9.115, 4.341, -1.445], [-6.076, 4.341, -1.445], [-3.038, 4.341, -1.445], [-10.634, 3.348, -1.156], [-7.596, 3.348, -1.156], [-4.557, 3.348, -1.156], [-1.519, 3.348, -1.156], [-12.153, 0.476, -0.616], [-9.115, 0.476, -0.616], [-6.076, 0.476, -0.616], [-3.038, 0.476, -0.616], [-10.634, 2.88, 0.616], [-7.596, 2.88, 0.616], [-4.557, 2.88, 0.616], [-1.519, 2.88, 0.616], [-12.153, 0.008, 1.156], [-9.115, 0.008, 1.156], [-6.076, 0.008, 1.156], [-3.038, 0.008, 1.156], [-12.153, 5.143, 1.445], [-9.115, 5.143, 1.445], [-6.076, 5.143, 1.445], [-3.038, 5.143, 1.445], [-12.153, 3.233, 1.775], [-9.115, 3.233, 1.775], [-6.076, 3.233, 1.775], [-3.038, 3.233, 1.775], [-12.153, 1.343, 2.462], [-9.115, 1.343, 2.462], [-6.076, 1.343, 2.462], [-3.038, 1.343, 2.462], [-10.634, 3.399, 3.178], [-7.596, 3.399, 3.178], [-4.557, 3.399, 3.178], [-1.519, 3.399, 3.178], [-10.634, 1.509, 3.866], [-7.596, 1.509, 3.866], [-4.557, 1.509, 3.866], [-1.519, 1.509, 3.866], [-12.153, 5.727, 4.196], [-9.115, 5.727, 4.196], [-6.076, 5.727, 4.196], [-3.038, 5.727, 4.196], [-10.634, 4.734, 4.484], [-7.596, 4.734, 4.484], [-4.557, 4.734, 4.484], [-1.519, 4.734, 4.484], [-12.154, 1.871, 5.033], [-9.114, 1.875, 5.032], [-6.076, 1.873, 5.031], [-3.038, 1.87, 5.031], [-10.637, 4.268, 6.263], [-7.595, 4.269, 6.26], [-4.554, 4.275, 6.264], [-1.52, 4.274, 6.264], [-3.038, 1.401, 6.798], [-12.15, 1.402, 6.803], [-6.076, 1.412, 6.802], [-9.112, 1.415, 6.806], [-10.629, 0.416, 7.116], [-7.596, 0.417, 7.123], [-4.56, 0.414, 7.126], [-1.517, 0.416, 7.138], [-9.118, 4.626, 7.399], [-6.075, 4.624, 7.403], [-12.155, 4.63, 7.407], [-3.035, 4.625, 7.413], [-3.035, 2.731, 8.105], [-6.072, 2.747, 8.109], [-9.117, 2.75, 8.113], [-12.158, 2.735, 8.113], [-7.612, 4.814, 8.814], [-1.504, 4.793, 8.826], [-4.548, 4.811, 8.828], [-10.643, 4.799, 8.835], [-1.513, 2.902, 9.515], [-7.601, 2.953, 9.546], [-10.641, 2.925, 9.542], [-4.558, 2.927, 9.545], [-7.605, 1.036, 9.888], [-10.621, 1.006, 9.881], [-4.576, 0.992, 9.906], [-1.499, 0.956, 9.961], [-7.619, 6.13, 10.111], [-10.622, 6.113, 10.144], [-4.568, 6.106, 10.154], [-13.629, 6.06, 10.179], [-6.072, 3.319, 10.666], [-3.022, 3.164, 10.664], [-9.119, 3.256, 10.712], [-12.161, 3.154, 10.723], [-12.047, 4.904, 12.456], [-8.768, 5.192, 12.538], [-0.771, 1.648, 12.569], [-3.09, 4.302, 12.606], [-9.484, 1.999, 12.655], [-6.193, 2.731, 12.841], [-4.047, 0.172, 12.897], [-12.318, 3.414, 15.428], [-3.443, 2.38, 15.411], [-9.082, 4.123, 15.572], [-10.05, 0.67, 15.716], [-6.765, 1.382, 15.84], [-2.666, 5.92, 15.707], [-5.89, 4.897, 15.815], [-11.145, 4.956, 18.474], [-8.793, 2.36, 18.58], [-7.918, 5.757, 18.676], [-2.273, 4.04, 18.422], [-12.054, 1.53, 18.431], [-5.522, 3.145, 18.589], [-3.186, 0.591, 18.476], [-10.019, 0.642, 21.288], [-9.119, 4.168, 21.458], [-6.77, 1.496, 21.438], [-2.636, 5.986, 21.173], [-12.377, 3.346, 21.249], [-5.849, 5.026, 21.414], [-3.502, 2.436, 21.302]]}, "structure_relaxed_in_r2scan": {"lattice_angstrom": [[-1.519, 6.128, 0.0], [-12.153, 0.0, 0.0], [2.329, -0.881, 39.68]], "species": ["Tl", "Tl", "Tl", "Tl", "Tl", "Tl", "Tl", "Tl", "Tl", "Tl", "Tl", "Tl", "Tl", "Tl", "O", "O", "O", "O", "Ga", "Ga", "Ga", "O", "O", "O", "O", "Ga", "Ga", "Ga", "Ga", "Ga", "O", "O", "O", "O", "O", "O", "O", "O", "Ga", "Ga", "Ga", "Ga", "O", "O", "O", "O", "Ga", "Ga", "Ga", "Ga", "O", "O", "O", "O", "O", "O", "O", "O", "Ga", "Ga", "Ga", "Ga", "O", "O", "O", "O", "Ga", "Ga", "Ga", "Ga", "O", "O", "O", "O", "O", "O", "O", "O", "Ga", "Ga", "Ga", "Ga", "O", "O", "O", "O", "Ga", "Ga", "Ga", "Ga", "O", "O", "O", "O", "O", "O", "O", "O", "Ga", "Ga", "Ga", "Ga", "O", "O", "O", "O", "Ga", "Ga", "Ga", "Ga", "O", "O", "O", "O", "O", "O", "O", "O", "Ga", "Ga", "Ga", "Ga", "O", "O", "O", "O", "Ga", "Ga", "Ga", "Ga", "O", "O", "O", "O", "O", "O", "O", "O", "Ga", "Ga", "Ga", "Ga", "O", "O", "O", "O", "Ga", "Ga", "Ga", "Ga", "O", "O", "O", "O", "O", "O", "O", "O", "Ga", "Ga", "Ga", "Ga", "O", "O", "O", "O", "Ga", "Ga", "Ga", "Ga", "O", "O", "O", "O", "Tl", "Tl", "Tl", "Tl", "Tl", "Tl", "Tl", "Tl", "Tl", "Tl", "Tl", "Tl", "Tl", "Tl", "Tl", "Tl", "Tl", "Tl", "Tl", "Tl", "Tl", "Tl", "Tl", "Tl", "Tl", "Tl", "Tl", "Tl"], "cartesian_positions_angstrom": [[-4.854, 5.085, -15.893], [-8.037, 4.088, -15.302], [-11.343, 3.061, -15.612], [-2.493, 2.371, -15.621], [-5.703, 1.619, -15.774], [-1.553, 5.686, -15.634], [-8.856, 0.509, -15.591], [-4.404, 3.603, -13.067], [-6.406, 6.152, -13.025], [-1.733, 0.923, -12.856], [-10.67, 1.388, -12.769], [-1.184, 4.472, -12.592], [-9.874, 4.807, -12.599], [-7.456, 1.948, -12.644], [-7.578, 0.096, -10.725], [-10.623, 0.062, -10.735], [-4.503, -0.033, -10.723], [-1.478, 0.05, -10.7], [-10.567, 3.39, -10.253], [-4.506, 3.416, -10.301], [-1.472, 3.318, -10.156], [-6.025, 2.298, -10.044], [-9.053, 2.308, -9.934], [-12.072, 2.334, -9.89], [-3.017, 2.322, -9.927], [-6.006, 0.33, -9.694], [-9.123, 0.36, -9.608], [-12.128, 0.408, -9.579], [-3.006, 0.395, -9.61], [-7.503, 2.942, -9.255], [-10.583, 4.65, -8.811], [-4.558, 4.636, -8.824], [-1.493, 4.644, -8.806], [-7.604, 4.675, -8.748], [-7.586, 0.684, -8.144], [-10.607, 0.587, -8.123], [-4.566, 0.618, -8.143], [-1.508, 0.596, -8.113], [-3.025, 4.843, -7.458], [-12.157, 4.84, -7.435], [-9.124, 4.89, -7.414], [-6.058, 4.932, -7.406], [-6.166, 2.924, -7.241], [-9.07, 2.92, -7.149], [-12.146, 2.931, -7.09], [-3.039, 2.935, -7.105], [-10.629, 1.932, -6.843], [-4.579, 1.972, -6.868], [-1.521, 1.929, -6.817], [-7.612, 1.862, -6.709], [-1.515, 5.201, -6.258], [-10.621, 5.219, -6.258], [-7.603, 5.241, -6.244], [-4.557, 5.185, -6.26], [-10.617, 1.512, -5.044], [-7.594, 1.45, -4.976], [-4.582, 1.537, -5.066], [-1.522, 1.493, -5.026], [-1.519, 4.751, -4.484], [-10.634, 4.751, -4.484], [-7.596, 4.751, -4.484], [-4.557, 4.751, -4.484], [-12.153, 3.757, -4.196], [-9.115, 3.757, -4.196], [-6.076, 3.757, -4.196], [-3.038, 3.757, -4.196], [-12.153, 1.848, -3.866], [-9.115, 1.848, -3.866], [-6.076, 1.848, -3.866], [-3.038, 1.848, -3.866], [-1.519, 6.085, -3.178], [-10.634, 6.085, -3.178], [-7.596, 6.085, -3.178], [-4.557, 6.085, -3.178], [-10.634, 2.013, -2.462], [-7.596, 2.013, -2.462], [-4.557, 2.013, -2.462], [-1.519, 2.013, -2.462], [-10.634, 0.123, -1.775], [-7.596, 0.123, -1.775], [-4.557, 0.123, -1.775], [-1.519, 0.123, -1.775], [-12.153, 4.341, -1.445], [-9.115, 4.341, -1.445], [-6.076, 4.341, -1.445], [-3.038, 4.341, -1.445], [-10.634, 3.348, -1.156], [-7.596, 3.348, -1.156], [-4.557, 3.348, -1.156], [-1.519, 3.348, -1.156], [-12.153, 0.476, -0.616], [-9.115, 0.476, -0.616], [-6.076, 0.476, -0.616], [-3.038, 0.476, -0.616], [-10.634, 2.88, 0.616], [-7.596, 2.88, 0.616], [-4.557, 2.88, 0.616], [-1.519, 2.88, 0.616], [-12.153, 0.008, 1.156], [-9.115, 0.008, 1.156], [-6.076, 0.008, 1.156], [-3.038, 0.008, 1.156], [-12.153, 5.143, 1.445], [-9.115, 5.143, 1.445], [-6.076, 5.143, 1.445], [-3.038, 5.143, 1.445], [-12.153, 3.233, 1.775], [-9.115, 3.233, 1.775], [-6.076, 3.233, 1.775], [-3.038, 3.233, 1.775], [-12.153, 1.343, 2.462], [-9.115, 1.343, 2.462], [-6.076, 1.343, 2.462], [-3.038, 1.343, 2.462], [-10.634, 3.399, 3.178], [-7.596, 3.399, 3.178], [-4.557, 3.399, 3.178], [-1.519, 3.399, 3.178], [-10.634, 1.509, 3.866], [-7.596, 1.509, 3.866], [-4.557, 1.509, 3.866], [-1.519, 1.509, 3.866], [-12.153, 5.727, 4.196], [-9.115, 5.727, 4.196], [-6.076, 5.727, 4.196], [-3.038, 5.727, 4.196], [-10.634, 4.734, 4.484], [-7.596, 4.734, 4.484], [-4.557, 4.734, 4.484], [-1.519, 4.734, 4.484], [-12.153, 1.858, 5.022], [-9.114, 1.861, 5.021], [-6.075, 1.859, 5.019], [-3.037, 1.856, 5.019], [-10.631, 4.268, 6.253], [-7.59, 4.265, 6.25], [-4.549, 4.274, 6.253], [-1.514, 4.272, 6.253], [-3.033, 1.395, 6.8], [-12.146, 1.398, 6.804], [-6.072, 1.406, 6.804], [-9.109, 1.411, 6.808], [-10.624, 0.408, 7.09], [-7.593, 0.41, 7.088], [-4.555, 0.406, 7.091], [-1.511, 0.408, 7.104], [-9.109, 4.622, 7.41], [-6.068, 4.621, 7.414], [-12.147, 4.622, 7.416], [-3.03, 4.619, 7.422], [-3.023, 2.729, 8.092], [-6.061, 2.744, 8.094], [-9.11, 2.747, 8.103], [-12.148, 2.731, 8.103], [-7.599, 4.816, 8.795], [-1.493, 4.799, 8.807], [-4.535, 4.812, 8.811], [-10.628, 4.802, 8.816], [-1.501, 2.902, 9.513], [-7.586, 2.948, 9.543], [-10.622, 2.924, 9.548], [-4.55, 2.921, 9.545], [-7.584, 1.037, 9.868], [-10.597, 1.008, 9.879], [-4.55, 0.985, 9.894], [-1.48, 0.964, 9.943], [-7.598, 6.121, 10.14], [-10.597, 6.113, 10.156], [-4.542, 6.087, 10.183], [-13.611, 6.068, 10.183], [-6.065, 3.314, 10.654], [-3.012, 3.173, 10.646], [-9.106, 3.236, 10.711], [-12.15, 3.168, 10.707], [-12.07, 4.86, 12.452], [-8.738, 5.038, 12.443], [-0.764, 1.647, 12.613], [-3.154, 4.229, 12.642], [-9.49, 1.98, 12.785], [-6.253, 2.699, 12.85], [-4.065, 0.247, 12.864], [-12.446, 3.339, 15.617], [-3.636, 2.393, 15.508], [-9.259, 4.18, 15.71], [-10.196, 0.628, 15.797], [-6.913, 1.38, 15.932], [-2.776, 5.956, 15.611], [-6.07, 4.844, 15.67], [-11.094, 5.037, 18.499], [-8.72, 2.412, 18.588], [-7.819, 5.815, 18.665], [-2.184, 4.097, 18.244], [-11.964, 1.528, 18.434], [-5.426, 3.24, 18.497], [-3.133, 0.611, 18.285], [-10.143, 0.596, 21.231], [-9.255, 4.052, 21.338], [-6.822, 1.477, 21.3], [-2.742, 5.839, 20.905], [-12.478, 3.195, 21.123], [-5.927, 4.859, 21.317], [-3.528, 2.29, 21.047]]}}], "notes_on_the_results": {"notes": ["in cell 1 the thin contact has sheared, changed its structure or lost its order, as most atoms in its middle have left its crystal's sites, and the interface energy includes what that gained", "the valence edge is the highest level on the k-mesh, without spin–orbit coupling, so the gap and the hole barrier may be a little over this method's converged values"]}, "run_times": ["structure search with the learned potential PET-MAD, 2 runs (195 to 202 atoms): 1,071 to 1,265 s each on 16 vCPUs (AMD EPYC, Intel Xeon).", "r²SCAN relaxation, 2 runs (195 to 202 atoms): 658 to 706 s each on 16 vCPUs (AMD EPYC).", "r²SCAN single point (195 atoms): 586 s on 16 vCPUs (AMD EPYC).", "r²SCAN single point (202 atoms): 151 s on 16 vCPUs (AMD EPYC)."]}